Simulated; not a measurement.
{"series": "recombinative desorption, as the site changes (reaction: H* + H* → H₂(g); crystal: Ge; face: (001)-2×1; cover of the other sites: none; strain: strained by +1.5% in its plane)", "what_changes": "the site", "about": "These values are gathered from the members' own records, and the series may have further members that aren't given here. A pair of members is compared in the methods that have both. The methods disagree on it if two put it in opposite orders, each by more than any stated margin, and it's otherwise too close to tell if one is within that margin. Signs are counted likewise. A percentage is null where the mean size is within the margin. Agreement between methods doesn't show that they're right.", "quantities": [{"quantity": "the barrier from the lowest earlier minimum on the surface to the saddle, in eV", "methods_and_checks": ["Plane-wave PAW DFT on slabs in the DFT code, with no zero-point terms. A learned potential proposed the structures, r²SCAN+rVV10 converged them, and any other method is a single point on those. This sort of step missed our check against measurements. Against 6 measured barriers to the desorption of H₂ from Si, Ge and diamond, and of HCl and HBr from Ge, with zero-point terms added and the lowest of our mechanisms for each, r²SCAN+rVV10 was off by 0.33 eV on average (15% of their mean size), and too high in 4. On the same structures the error was 0.34 eV (15%) in HSE06-D3(BJ), 0.43 eV (19%) in rev-vdW-DF2, 0.49 eV (21%) in RPBE. Of 8 differences over 0.3 eV between those cases, r²SCAN+rVV10 had the right sign in 8, and was off by 0.63 eV (39%) on average. Most of the references rest on desorption peaks with an assumed prefactor, and are uncertain by about 15%. The largest misses, on diamond, are each for one mechanism. RPBE has no dispersion term, so can put a state that dispersion binds, as it does a large adsorbed molecule, far too high. The methods' agreement is therefore also counted without it."], "members": [{"member": "at neighbouring atoms of two dimers in one row (Ge–H and Ge–H)", "r²SCAN+rVV10": 1.58, "HSE06-D3(BJ)": 1.66, "rev-vdW-DF2": 1.3, "RPBE": 1.35}, {"member": "at the two atoms of one dimer (Ge–H and Ge–H)", "r²SCAN+rVV10": 1.95, "HSE06-D3(BJ)": 2.01, "rev-vdW-DF2": 1.69, "RPBE": 1.76}], "agreement": {"margin": 0.03, "all methods but RPBE": {"on_each_member's_sign": {"agree": 2, "disagree": 0}, "on_each_pair's_order": {"agree": 1, "disagree": 0}}, "all methods": {"on_each_member's_sign": {"agree": 2, "disagree": 0}, "on_each_pair's_order": {"agree": 1, "disagree": 0}}, "HSE06-D3(BJ) against r²SCAN+rVV10": {"on_each_member's_sign": {"agree": 2, "disagree": 0}, "on_each_pair's_order": {"agree": 1, "disagree": 0}, "mean_difference": 0.07, "mean_absolute_difference_as_percent_of_the_mean_size": 4.0, "mean_absolute_difference_in_changes_between_members_as_percent_of_their_mean_size": 5.4}, "rev-vdW-DF2 against r²SCAN+rVV10": {"on_each_member's_sign": {"agree": 2, "disagree": 0}, "on_each_pair's_order": {"agree": 1, "disagree": 0}, "mean_difference": -0.27, "mean_absolute_difference_as_percent_of_the_mean_size": 15.3, "mean_absolute_difference_in_changes_between_members_as_percent_of_their_mean_size": 5.4}, "RPBE against r²SCAN+rVV10": {"on_each_member's_sign": {"agree": 2, "disagree": 0}, "on_each_pair's_order": {"agree": 1, "disagree": 0}, "mean_difference": -0.21, "mean_absolute_difference_as_percent_of_the_mean_size": 11.9, "mean_absolute_difference_in_changes_between_members_as_percent_of_their_mean_size": 10.8}}}, {"quantity": "the largest rise on the whole way from the reactants to the products, any desorption included, in eV", "methods_and_checks": ["Plane-wave PAW DFT on slabs in the DFT code, with no zero-point terms. A learned potential proposed the structures, r²SCAN+rVV10 converged them, and any other method is a single point on those. This sort of step missed our check against measurements. Against 6 measured barriers to the desorption of H₂ from Si, Ge and diamond, and of HCl and HBr from Ge, with zero-point terms added and the lowest of our mechanisms for each, r²SCAN+rVV10 was off by 0.33 eV on average (15% of their mean size), and too high in 4. On the same structures the error was 0.34 eV (15%) in HSE06-D3(BJ), 0.43 eV (19%) in rev-vdW-DF2, 0.49 eV (21%) in RPBE. Of 8 differences over 0.3 eV between those cases, r²SCAN+rVV10 had the right sign in 8, and was off by 0.63 eV (39%) on average. Most of the references rest on desorption peaks with an assumed prefactor, and are uncertain by about 15%. The largest misses, on diamond, are each for one mechanism. RPBE has no dispersion term, so can put a state that dispersion binds, as it does a large adsorbed molecule, far too high. The methods' agreement is therefore also counted without it."], "members": [{"member": "at neighbouring atoms of two dimers in one row (Ge–H and Ge–H)", "r²SCAN+rVV10": 1.58, "HSE06-D3(BJ)": 1.66, "rev-vdW-DF2": 1.3, "RPBE": 1.35}, {"member": "at the two atoms of one dimer (Ge–H and Ge–H)", "r²SCAN+rVV10": 1.95, "HSE06-D3(BJ)": 2.01, "rev-vdW-DF2": 1.69, "RPBE": 1.76}], "agreement": {"margin": 0.03, "all methods but RPBE": {"on_each_member's_sign": {"agree": 2, "disagree": 0}, "on_each_pair's_order": {"agree": 1, "disagree": 0}}, "all methods": {"on_each_member's_sign": {"agree": 2, "disagree": 0}, "on_each_pair's_order": {"agree": 1, "disagree": 0}}, "HSE06-D3(BJ) against r²SCAN+rVV10": {"on_each_member's_sign": {"agree": 2, "disagree": 0}, "on_each_pair's_order": {"agree": 1, "disagree": 0}, "mean_difference": 0.07, "mean_absolute_difference_as_percent_of_the_mean_size": 4.0, "mean_absolute_difference_in_changes_between_members_as_percent_of_their_mean_size": 5.4}, "rev-vdW-DF2 against r²SCAN+rVV10": {"on_each_member's_sign": {"agree": 2, "disagree": 0}, "on_each_pair's_order": {"agree": 1, "disagree": 0}, "mean_difference": -0.27, "mean_absolute_difference_as_percent_of_the_mean_size": 15.3, "mean_absolute_difference_in_changes_between_members_as_percent_of_their_mean_size": 5.4}, "RPBE against r²SCAN+rVV10": {"on_each_member's_sign": {"agree": 2, "disagree": 0}, "on_each_pair's_order": {"agree": 1, "disagree": 0}, "mean_difference": -0.21, "mean_absolute_difference_as_percent_of_the_mean_size": 11.9, "mean_absolute_difference_in_changes_between_members_as_percent_of_their_mean_size": 10.8}}}, {"quantity": "the reaction energy, in eV", "methods_and_checks": ["Plane-wave PAW DFT on slabs in the DFT code, with no zero-point terms. A learned potential proposed the structures, r²SCAN+rVV10 converged them, and any other method is a single point on those. This sort of step missed our check against measurements. Against 6 measured barriers to the desorption of H₂ from Si, Ge and diamond, and of HCl and HBr from Ge, with zero-point terms added and the lowest of our mechanisms for each, r²SCAN+rVV10 was off by 0.33 eV on average (15% of their mean size), and too high in 4. On the same structures the error was 0.34 eV (15%) in HSE06-D3(BJ), 0.43 eV (19%) in rev-vdW-DF2, 0.49 eV (21%) in RPBE. Of 8 differences over 0.3 eV between those cases, r²SCAN+rVV10 had the right sign in 8, and was off by 0.63 eV (39%) on average. Most of the references rest on desorption peaks with an assumed prefactor, and are uncertain by about 15%. The largest misses, on diamond, are each for one mechanism. RPBE has no dispersion term, so can put a state that dispersion binds, as it does a large adsorbed molecule, far too high. The methods' agreement is therefore also counted without it."], "members": [{"member": "at neighbouring atoms of two dimers in one row (Ge–H and Ge–H)", "r²SCAN+rVV10": 1.04, "HSE06-D3(BJ)": 0.98, "rev-vdW-DF2": 0.65, "RPBE": 0.5}, {"member": "at the two atoms of one dimer (Ge–H and Ge–H)", "r²SCAN+rVV10": 1.25, "HSE06-D3(BJ)": 1.21, "rev-vdW-DF2": 0.83, "RPBE": 0.7}], "agreement": {"margin": 0.03, "all methods but RPBE": {"on_each_member's_sign": {"agree": 2, "disagree": 0}, "on_each_pair's_order": {"agree": 1, "disagree": 0}}, "all methods": {"on_each_member's_sign": {"agree": 2, "disagree": 0}, "on_each_pair's_order": {"agree": 1, "disagree": 0}}, "HSE06-D3(BJ) against r²SCAN+rVV10": {"on_each_member's_sign": {"agree": 2, "disagree": 0}, "on_each_pair's_order": {"agree": 1, "disagree": 0}, "mean_difference": -0.05, "mean_absolute_difference_as_percent_of_the_mean_size": 4.4, "mean_absolute_difference_in_changes_between_members_as_percent_of_their_mean_size": 9.5}, "rev-vdW-DF2 against r²SCAN+rVV10": {"on_each_member's_sign": {"agree": 2, "disagree": 0}, "on_each_pair's_order": {"agree": 1, "disagree": 0}, "mean_difference": -0.405, "mean_absolute_difference_as_percent_of_the_mean_size": 35.4, "mean_absolute_difference_in_changes_between_members_as_percent_of_their_mean_size": 14.3}, "RPBE against r²SCAN+rVV10": {"on_each_member's_sign": {"agree": 2, "disagree": 0}, "on_each_pair's_order": {"agree": 1, "disagree": 0}, "mean_difference": -0.545, "mean_absolute_difference_as_percent_of_the_mean_size": 47.6, "mean_absolute_difference_in_changes_between_members_as_percent_of_their_mean_size": 4.8}}}]}